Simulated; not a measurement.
{"formula": "FePS", "space_group": "P2/m", "property": "magnetic ground state among collinear orders", "method": {"name": "r²SCAN", "program": "dft", "known_error": "On metals of V to Ni other than oxides and halides in our tests, it told rightly whether a magnet has a net moment or is an antiferromagnet in 82 of 96, made strong magnets' net moments 14% too large on average, and gave moments to 13 of 22 that have no magnetic order. Its competing phases and elements may have used any of our builds. Put on one zero, their energies agreed within 0.13 meV per atom in nine of ten, but about one magnetic run in fifty ended in another state."}, "notes": ["The moments are spins alone, and a site's is that within a sphere whose radius is about 0.4 of its atom's shortest bond.", "A label such as Fe1 counts that element's sites, in the structure's order.", "The polarisation is averaged over about 0.1 eV, and is negative since it favours the spin of the negative moments.", "Moments that are too large can reverse the polarisation's sign, as they do in iron.", "r²SCAN can give a metal moments that are too large, or that the real one lacks, and can choose the wrong order."], "caution": "Some of these results are doubtful; see the notes after them.", "structure": {"cell": {"a": 4.682, "b": 3.104, "c": 5.534, "beta": 91.26}, "sites": [["Fe", "1a", 0, 0, 0], ["Fe", "1h", 0.5, 0.5, 0.5], ["P", "2m", 0.1813, 0, 0.6271], ["S", "2n", 0.3064, 0.5, 0.1328]], "relaxed_in": "r²SCAN", "starting_structure": "a calculated one from the Open Quantum Materials Database"}, "values": {"magnetic_order": "ferrimagnetic", "kind_of_order_is_decided_in_this_method": false, "net_moment_μB_per_formula_unit": 0.0, "site_moments_μB": {"Fe1": 0.78, "Fe2": -0.83}, "spin_polarisation_at_fermi_level_percent": -84, "list_of_orders": [{"order": "the ground state's order (spins opposed in none of the Fe1–Fe1 pairs at 3.10 Å, all of the Fe1–Fe2 pairs at 3.90 Å and all at 3.98 Å)", "energy_meV_per_magnetic_atom": -23}, {"order": "spins opposed in none of the Fe1–Fe1 pairs at 3.10 Å, all of the Fe1–Fe2 pairs at 3.90 Å and half at 3.98 Å", "energy_meV_per_magnetic_atom": -21}, {"order": "spins opposed in none of the Fe1–Fe1 pairs at 3.10 Å, all of the Fe1–Fe2 pairs at 3.90 Å and none at 3.98 Å", "energy_meV_per_magnetic_atom": -16.9}, {"order": "parallel spins", "energy_meV_per_magnetic_atom": 0}, {"order": "spins opposed in all of the Fe1–Fe1 pairs at 3.10 Å, half of the Fe1–Fe2 pairs at 3.90 Å and half at 3.98 Å (0.4 to 0.8 μB on Fe)", "energy_meV_per_magnetic_atom": 88}]}, "ground_state": {"method": "r²SCAN", "program": "dft", "energy_above_hull_meV_per_atom": 86}, "notes_on_the_results": {"notes": ["Another order lies about as low in the rougher runs, and the net moment is small, so the kind of order isn't decided.", "By their coarse meshes of k-points, the list's energies can be several meV off.", "The crystal lies 86 meV per atom above another structure of this formula, one from our own calculations in space group P2_1/c.", "Another structure of this formula, one from the Materials Project in space group P2_1/c, lies 49 meV per atom below the crystal.", "Spins are parallel out to 3.10 Å, and opposed in all of the Fe1–Fe2 pairs at 3.91 Å and in all at 3.98 Å.", "This is the lowest state found from 21 collinear starts. The list's distances and energies, per Fe, are from rougher runs with fewer k-points, on the structure relaxed from parallel spins. With the two compared states relaxed and with the full k-points, this state lies 24 meV per Fe below parallel spins. The list leaves out further states, from −16.6 up.", "It isn't a half-metal: the spin of the positive moments has a gap of 0.29 eV, but the Fermi level lies 0.10 eV below it."]}}